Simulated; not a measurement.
{"formula": "C7H14N4OS", "space_group": "P-1", "property": "relaxed structure and formation energy", "method": {"name": "r²SCAN+rVV10", "program": "dft", "known_error": "On molecular and organic crystals with hydrogen in our tests, none with a Hubbard U, it put 14 formation energies 0.1 eV per atom below their measured enthalpies, and made volumes 5% too small, on average. Its competing phases and elements may have used any of our builds. Put on one zero, their energies agreed within 0.13 meV per atom in nine of ten, but about one magnetic run in fifty ended in another state."}, "notes": ["The hull is built from a list of measured and predicted phases of these elements, in the same method. Most of those were relaxed by a learned potential and then loosely by DFT, which in a few left the potential's cell as it was.", "The formation energy leaves out zero-point energy, which matters with so much hydrogen, and in our tests those of compounds rich in N–H bonds lay 0.06 to 0.19 eV per atom below their measured enthalpies.", "The cohesive energy is relative to free atoms, and not to free molecules.", "An organic compound can lie far above the hull and still keep, since its bonds change only over high barriers.", "The groups are judged by their atoms' distances, and leave out bonds to metals.", "A label such as C1 counts that element's sites, in the structure's order.", "The formation energy is relative to graphite, H₂ molecules, O₂ molecules, N₂ molecules and orthorhombic S₈.", "Our list of phases has no other structure of this formula, so none was compared.", "In a crystal of molecules, the gap in r²SCAN+rVV10 was typically 35 to 45% narrower than by G₀W₀ in our tests."], "values": {"formation_energy_eV_per_atom": -0.12, "energy_above_hull_meV_per_atom": 237, "cohesive_energy_eV_per_atom": 4.26, "band_gap_eV": 2.79, "gap_is_direct": false, "least_direct_gap_eV": 2.82, "density_g_per_cm3": 1.38, "volume_Å3_per_atom": 9.0, "magnetic_order": "none", "covalent_groups_of_non_metals_per_formula_unit": {"C7H14N4OS": 1}, "dimensions_of_bonding": 0, "is_polar": false, "nearest_neighbours_Å": {"H–O": 0.99, "H–N": 1.01, "C–H": 1.09, "C–N": 1.29, "C–S": 1.68}, "neighbours": {"C1, C2 and C7": "3 H at 1.09 to 1.10 Å and 1 C at 1.49 to 1.51 Å", "C3 and C6": "1 N at 1.29 Å and 2 C at 1.46 to 1.49 Å", "C4": "2 H at 1.09 Å (107° apart), 1 N at 1.45 Å and 1 C at 1.51 Å (N–C–C 111°)", "C5": "2 N at 1.33 and 1.37 Å (116° apart) and 1 S at 1.68 Å", "H1": "1 N at 1.01 Å, facing 1 S at 2.96 Å (N–H···S 123°), with 1 N to the side at 2.18 Å (N–H···N 104°)", "H2, H3, H4, H5, H6, H7, H9, H10, H12, H13 and H14": "1 C at 1.09 to 1.10 Å", "H8": "1 N at 1.02 Å, facing 1 S at 2.69 Å (N–H···S 171°)", "H11": "1 O at 0.99 Å, facing 1 N at 1.78 Å (O–H···N 154°)", "O": "1 H at 0.99 Å and 1 N at 1.38 Å", "N1": "1 C at 1.29 Å and 1 N at 1.35 Å (C–N–N 119°)", "N2": "1 H at 1.01 Å and 2 C at 1.33 and 1.45 Å (C–N–C 124°)", "N3": "1 H at 1.02 Å, 1 N at 1.35 Å and 1 C at 1.37 Å (N–N–C 119°)", "N4": "1 C at 1.29 Å and 1 O at 1.38 Å (C–N–O 115°)", "S": "1 C at 1.68 Å"}, "lowest_mixture_of_other_formulas": [{"formula": "(NH4)2S", "space_group": "Fm-3m", "share_of_atoms": 0.407, "formation_energy_eV_per_atom": -0.377, "structure_is_from": "OQMD"}, {"formula": "C", "share_of_atoms": 0.241}, {"formula": "NH4CH2O2N", "space_group": "Ibam", "share_of_atoms": 0.204, "formation_energy_eV_per_atom": -0.731, "structure_is_from": "the Materials Project"}, {"formula": "NH3", "space_group": "P2_13", "share_of_atoms": 0.148, "formation_energy_eV_per_atom": -0.365, "structure_is_from": "the Materials Project"}], "energy_above_that_mixture_meV_per_atom": 237}, "structure": {"cell": {"a": 5.701, "b": 8.753, "c": 10.597, "alpha": 71.57, "beta": 75.76, "gamma": 85.81}, "sites": [["C", "2i", 0.0376, 0.2324, 0.2229], ["C", "2i", 0.0898, 0.7878, 0.0829], ["C", "2i", 0.1264, 0.284, 0.3243], ["C", "2i", 0.2643, 0.8563, 0.1383], ["C", "2i", 0.2896, 0.8776, 0.3604], ["C", "2i", 0.3398, 0.3881, 0.2789], ["C", "2i", 0.4364, 0.4369, 0.379], ["H", "2i", 0.0045, 0.7841, 0.331], ["H", "2i", 0.048, 0.8858, 0.7308], ["H", "2i", 0.0624, 0.6585, 0.1334], ["H", "2i", 0.0862, 0.1533, 0.9036], ["H", "2i", 0.0946, 0.6819, 0.819], ["H", "2i", 0.1652, 0.8073, 0.974], ["H", "2i", 0.1873, 0.2246, 0.1389], ["H", "2i", 0.2645, 0.8825, 0.5547], ["H", "2i", 0.2926, 0.9853, 0.0851], ["H", "2i", 0.3355, 0.541, 0.3999], ["H", "2i", 0.3478, 0.437, 0.9955], ["H", "2i", 0.4118, 0.3399, 0.4755], ["H", "2i", 0.3738, 0.5283, 0.6619], ["H", "2i", 0.4414, 0.799, 0.1223], ["O", "2i", 0.3737, 0.4632, 0.8947], ["N", "2i", 0.0241, 0.2477, 0.4535], ["N", "2i", 0.1726, 0.8313, 0.2841], ["N", "2i", 0.1788, 0.8432, 0.4964], ["N", "2i", 0.4269, 0.4364, 0.1483], ["S", "2i", 0.4411, 0.0274, 0.7008]], "relaxed_in": "r²SCAN+rVV10", "before_relaxation": {"source": "a measured one from the Crystallography Open Database", "space_group": "P-1", "cell": {"a": 5.707, "b": 9.063, "c": 10.711, "alpha": 71.31, "beta": 76.32, "gamma": 86.42}, "sites": [["C", "2i", 0.0239, 0.2396, 0.2207], ["C", "2i", 0.0872, 0.7941, 0.0913], ["C", "2i", 0.112, 0.2883, 0.3227], ["C", "2i", 0.263, 0.8629, 0.1449], ["C", "2i", 0.2918, 0.8825, 0.3646], ["C", "2i", 0.3239, 0.3933, 0.2789], ["C", "2i", 0.4163, 0.4415, 0.3798], ["H", "2i", 0.0348, 0.7915, 0.3338], ["H", "2i", 0.0388, 0.8676, 0.7384], ["H", "2i", 0.0685, 0.6819, 0.1388], ["H", "2i", 0.0696, 0.1559, 0.8936], ["H", "2i", 0.1047, 0.6909, 0.8089], ["H", "2i", 0.1492, 0.8118, 0.9941], ["H", "2i", 0.1576, 0.2453, 0.1425], ["H", "2i", 0.2581, 0.8782, 0.5496], ["H", "2i", 0.2835, 0.976, 0.0964], ["H", "2i", 0.3154, 0.5244, 0.4035], ["H", "2i", 0.3548, 0.4367, 0.9744], ["H", "2i", 0.4111, 0.3518, 0.4613], ["H", "2i", 0.417, 0.5203, 0.6595], ["H", "2i", 0.4223, 0.8136, 0.1286], ["O", "2i", 0.3878, 0.4591, 0.8887], ["N", "2i", 0.0153, 0.2476, 0.4509], ["N", "2i", 0.1732, 0.837, 0.2897], ["N", "2i", 0.186, 0.8464, 0.4996], ["N", "2i", 0.4132, 0.4401, 0.1501], ["S", "2i", 0.4424, 0.0205, 0.6979]]}}, "measured": ["Measured at 100 K: a = 5.707 Å, b = 9.063 Å, c = 10.711 Å, α = 71.31°, β = 76.32° and γ = 86.42° (Acta Crystallographica E, 2012; COD 2235927). The relaxed volume is 4.6% smaller. In the measured cell, the relaxed fractional coordinates put every atom but H within 0.12 Å of its measured place, and every H within 0.26 Å. A measured place of H is often rough, above all where it was found with X-rays, which hardly see H and put it too near the atom that it is bonded to."], "notes_on_the_results": {"notes": ["DFT reaches this structure both by itself and after a learned potential has taken the relaxation's first steps. No distortion of lower symmetry was looked for, except any that an order of spins or orbitals brings, so the crystal may be unstable against one.", "The strongest bonds, judged by their lengths, form separate C₇H₁₄ON₄S groups, and the shortest contact between those is H–N at 1.78 Å. Between atoms other than H it is O–N at 2.71 Å.", "No moments survive from a start with parallel spins.", "The band gap is indirect, from Γ to the zone-boundary point k = (0.5, 0.5, 0.5). The least direct gap lies at the zone-boundary point k = (0.5, 0.5, 0.5). Here k is in the reciprocal axes of the conventional cell."]}, "run_times": {"relaxation_and_ground_state": ["The learned potential PET-MAD, first guess at the structure, which DFT may not use (54 atoms): 28 s on 4 vCPUs (Intel Xeon).", "r²SCAN+rVV10 single point, 2 runs (54 atoms, 20 k-points, spin-polarised): 10 to 14 s each on 16 vCPUs (AMD EPYC).", "r²SCAN+rVV10 relaxation, 5 runs (54 atoms): from 7 s (24 k-points, 2 steps) to 38 s (20 k-points, 20 steps) on 16 vCPUs (AMD EPYC), summing to 2.1 min.", "r²SCAN+rVV10 single point with band energies, 3 runs (54 atoms, 24 k-points): from 8 s (bands at 15 k-points) to 15 s (bands at 84 k-points) on 16 vCPUs (AMD EPYC), summing to 37 s.", "Together these used 52 vCPU-minutes."]}}